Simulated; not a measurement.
{"formula": "Ag12GaAl6", "space_group": "R-3", "property": "optical response and colour of a metal", "method": {"name": "r²SCAN", "program": "dft", "known_error": "In our tests on 21 metals, its reflectance near 633 nm missed the measured one by 4 percentage points in the median, but by 19 to 28 in copper, TiN and AuAl₂, and in an earlier test by 38 in VN."}, "notes": ["The spectrum is that of independent particles, without local fields or spin–orbit coupling. The free electrons' damping isn't calculated, but taken as 0.1 eV. The transitions between bands are smeared by 0.1 eV, and their lifetimes, which would smooth peaks and dips, are left out.", "A reflectance is a flat surface's at normal incidence, and the colour is that of its mirror reflection in daylight. They and ε are means over polarisations. The film is free-standing and has that mean ε, and the sunlight is AM1.5G. The sphere is far smaller than the wavelength, and a value for a range is a mean over photon energy.", "r²SCAN puts the filled d bands of Ag too high, so any transitions from them begin too low, in a true metal by some tenths of an eV.", "The lowest plasmon is taken as the first energy at which ε₁ rises through zero with an ε₂ under 2, or under 5 if that zero is sharp. The strongest peak of energy loss can lie far higher. Over 8 eV ε₁ often grazes zero, so the plasmon can be many eV wide, and another zero could have counted. Its energy hasn't been tested against measurement."], "structure": {"cell": {"a": 12.45, "c": 7.009}, "sites": [["Ag", "18f", 0.0115, 0.1392, 0.666], ["Ag", "18f", 0.066, 0.563, 0.6707], ["Ga", "3a", 0, 0, 0], ["Al", "18f", 0.0328, 0.2781, 0.3309]], "relaxed_in": "r²SCAN", "starting_structure": "a calculated one from the Alexandria database"}, "values": {"unscreened_plasma_energy_of_free_electrons_eV": 5.89, "least_unscreened_plasma_energy_over_polarisations_eV": 5.61, "polarisation_of_plasmon_and_onset": "along c", "lowest_plasmon_eV": 9.48, "interband_onset_eV": null, "reflectance_percent": {"450 nm": 68, "550 nm": 72, "633 nm": 74, "650 nm": 75}, "permittivity_at_633_nm": {"ε1": -17, "ε2": 18}, "interband_ε2": {"0.5 eV": 144, "0.75 eV": 63, "1 eV": 38, "1.25 eV": 28, "1.5 eV": 23, "2 eV": 17, "3 eV": 9.1, "5 eV": 4.1}, "plasmonic_quality_−ε1/ε2_at_633_nm": 0.99, "colour_CIELAB": {"L*": 88, "a*": 1, "b*": 3, "C*": 3}, "sunlight_absorbed_by_an_opaque_piece_percent": 23, "daylight_through_a_10_nm_film_percent": 24, "width_of_hyperbolic_range_eV": 0.0, "absorption_of_a_small_sphere_in_water_um2_per_um3": {"400 to 700 nm": 15, "700 to 1350 nm": 2.9}, "mean_interband_ε2_from_800_to_2500_nm": 49}, "ground_state": {"method": "r²SCAN", "program": "dft", "energy_above_hull_meV_per_atom": 44, "magnetic_order": "none"}, "notes_on_the_results": {"notes": ["The free electrons' plasma energy is 5.89 eV (5.6 across c and 6.4 along c). The plasmon is given for light polarised along c, where the crystal conducts best. With the transitions between bands, the lowest plasmon lies at 9.48 eV, where that polarisation's ε₁ rises through zero and ε₂, with the free electrons' part, is 1.9.", "For light polarised along c, the ε₂ of the transitions between bands is already over 1 at 0.3 eV, the lowest energy that is looked at, so no onset is given. A clear window, in which it stays under 1 just above the plasmon, is looked for only where the plasmon lies under 5 eV.", "At 633 nm, depending on the polarisation, it reflects 73% across c and 77% along c, a contrast of 5 points by the unrounded values.", "The absorption of a small sphere of it in water has no strong, clear peak between 0.5 and 5 eV, but rises to 128 μm² per μm³ by 5 eV. The sphere's plasmon needs ε₁ near −3.5 and a small ε₂."]}, "run_times": {"this_property": ["r²SCAN single point with independent-particle optics (19 atoms, 6×6×6 k-mesh, 226 bands, k·p interpolation between the k-points): 2.0 min on 16 vCPUs (Intel Xeon)."]}}